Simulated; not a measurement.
{"material": "amorphous SiO₂/largely crystalline HfO₂ with an oxide layer of 75% Ti and 25% Hg", "family": "dipole layers between amorphous silica and largely crystalline hafnia", "design": {"dopant": "Ti", "codopant": "Hg", "share": 25}, "added_cations_1e14_per_cm2": {"Hg": 1.81, "Ti": 5.44}, "method": "Learned potentials made this structure. NEP89 quenched the two films, and PET-MAD relaxed them, and then, with every mass set to 25 u, melted the middle of the stack at 5000 K, held it at 3200 K for 4.5 ps, cooled it to 1400 K in 9 ps and then to 100 K, and relaxed it. r²SCAN at 500 eV (PAW, Γ point, dipole correction) then relaxed it for up to 12 steps, towards 0.12 eV/Å. Atoms tagged 0 stayed where the potentials put them, and those tagged 2 moved as one body. The undoped stacks' and crystalline oxides' values were calculated beforehand in the DFT code, with the same PAW files. A threshold shift is the vacuum step of a blank, which is the same stack with a layer of HfO₂, less this stack's.", "check_against_measurements": "This method missed its check: for six elements, differences between mean shifts were 0.32 V off, where 0.25 was allowed and predicting no change gives 0.44. That supports a large change's direction, and not its size. The other quantities are unchecked. No measured shift was compared for Hg. Measured with Ti alone, in other stacks: about +0.25 V for 1 nm of its oxide (Maeng et al., Applied Physics Letters 96, 082905, 2010).", "limits": "There is no silicon channel, gate metal or fixed charge, and the layer was put at the interface by hand. The potentials have no explicit long-range electrostatics. PET-MAD's energies favour large dipoles more than r²SCAN's do, so it probably exaggerates differences between layers. The slab's free faces can set its gap. The melt's height is fixed by an assumed volume for each oxide, which the added thickness mostly repeats.", "note": "This is one small glass. Its step scatters from glass to glass by 0.6 to 1.2 V, depending on the layer, so only the mean of many is a prediction. A state's shares are as the DFT code divides it among the atoms, and another division would give other shares.", "zero_of_the_shifts": "The blank only adds HfO₂ to HfO₂, which should shift nothing, yet its vacuum step lies 0.26 ± 0.05 V from that of the stack with no layer, for an unknown cause. So the zero of these shifts is unsure by about that much, and those from the blank were mostly more negative than the measured ones.", "threshold_shift_of_all_cells_V": {"mean": -0.39, "standard_error": 0.068, "cells": 112, "mean_from_the_stack_with_no_layer": -0.12}, "r2SCAN": {"vacuum_step_hafnia_less_silica_eV": -0.078, "slab_gap_eV": 2.788, "highest_filled_state_shares": {"Si": 0.0, "O": 0.93, "Hf": 0.03, "Ti": 0.03, "Hg": 0.01}, "lowest_empty_state_shares": {"Si": 0.02, "O": 0.44, "Hf": 0.03, "Ti": 0.11, "Hg": 0.4}, "threshold_shift_V": -0.318, "largest_force_left_eV_per_angstrom": 1.043, "dopants": {"Hg": {"effective_coordination_number": 4.64, "oxygen_bond_angstrom": 2.338, "share_of_its_oxygens_on_Si": 0.5, "share_of_its_oxygens_on_Hf": 0.75}, "Ti": {"effective_coordination_number": 4.51, "oxygen_bond_angstrom": 1.891, "share_of_its_oxygens_on_Si": 0.27, "share_of_its_oxygens_on_Hf": 0.77}}, "Si_O_Si_bridges": 41, "oxygens_on_one_Si": 14, "O_O_bonds": 0}, "structure_from_the_learned_potentials": {"cell_angstrom": [10.5, 10.5, 30.0], "elements": "Si O O Si Si Si Si O O Si Si O Si O O O O O O Si O O Si O O O O Si O Si O Si O O O O O O Si O O O Si O Si O Si Si O Si O Si Si O O Si O O O O O O O Si O Si O O O O O O O O O O Hf O O O O O O Hf Hf O Hf Hf Hf Hf O Hf O O Hf Hf Hf O O O O O O Hf Hf O O O O O O O Hf O O Hf O O O O O Hf O Hf O O O O O O O Hf O Hf O Hf Hf O O O Hf O Hf Hf Ti Ti O O Hg O O Ti O O O Ti O O O O Ti Ti O Hg O O", "tags": "1110011111001010100011011001101010001010101110000111001010011011011101011112112112111111121112112111212211211121221112212111221212211211211122111111111111111111111111", "positions_angstrom": [[10.459, 10.268, 11.187], [3.934, 4.533, 10.543], [0.78, 8.822, 11.305], [3.596, 3.694, 6.628], [5.059, 10.08, 8.448], [9.234, 7.098, 16.457], [9.041, 4.299, 11.767], [7.307, 9.27, 14.253], [2.944, 10.307, 18.19], [1.757, 7.586, 11.68], [6.963, 6.134, 8.216], [6.933, 4.547, 8.506], [6.39, 8.531, 13.164], [4.485, 0.013, 5.238], [5.939, 5.795, 11.613], [4.47, 0.942, 7.752], [3.268, 0.276, 12.068], [0.477, 1.61, 7.895], [4.698, 9.013, 7.3], [1.615, 8.083, 7.087], [1.741, 6.28, 10.697], [10.222, 5.843, 9.325], [4.222, 6.594, 6.581], [0.956, 1.047, 11.324], [0.13, 4.244, 11.328], [10.227, 4.294, 7.237], [6.672, 10.283, 8.615], [4.128, 9.584, 11.463], [2.46, 2.684, 12.771], [5.058, 1.201, 6.235], [8.086, 3.416, 10.801], [3.952, 9.093, 5.837], [9.906, 10.383, 9.676], [4.401, 7.62, 5.3], [2.312, 8.982, 5.878], [0.42, 6.954, 7.015], [3.658, 5.539, 12.973], [8.428, 6.353, 7.513], [4.208, 3.204, 9.662], [5.656, 6.439, 7.324], [9.255, 10.438, 12.24], [4.059, 3.789, 8.176], [2.448, 1.581, 11.587], [3.194, 2.07, 10.223], [7.201, 3.228, 9.435], [4.502, 2.638, 5.784], [7.608, 0.792, 7.716], [0.862, 3.185, 7.712], [8.03, 2.126, 8.587], [7.223, 6.623, 11.148], [1.593, 7.093, 13.225], [0.868, 5.022, 10.11], [9.959, 5.845, 7.754], [2.048, 3.235, 6.612], [7.36, 7.948, 12.028], [10.395, 0.1, 8.149], [7.005, 6.992, 9.589], [1.39, 3.783, 9.139], [3.802, 5.15, 5.98], [4.403, 9.701, 9.875], [5.458, 9.581, 12.363], [8.996, 0.065, 7.287], [5.214, 3.473, 12.503], [4.652, 4.884, 11.933], [0.916, 9.347, 7.888], [5.894, 3.149, 13.911], [5.738, 2.658, 9.834], [3.33, 8.164, 11.782], [6.688, 1.162, 6.4], [8.574, 5.825, 11.502], [2.917, 7.122, 7.496], [7.08, 2.098, 13.645], [4.06, 10.323, 20.686], [1.641, 3.29, 20.086], [6.484, 4.491, 14.626], [6.845, 0.139, 24.762], [5.94, 6.108, 15.829], [1.581, 5.04, 17.897], [8.775, 5.916, 23.122], [4.212, 2.543, 20.397], [7.997, 6.294, 15.814], [10.039, 3.875, 22.381], [0.297, 10.186, 17.451], [5.485, 3.667, 18.759], [2.028, 6.259, 16.536], [5.607, 10.382, 17.736], [8.281, 0.531, 13.875], [5.927, 9.983, 19.898], [0.307, 2.227, 21.45], [5.373, 5.716, 23.632], [9.616, 2.391, 19.776], [5.704, 2.153, 21.842], [6.514, 1.545, 19.906], [3.686, 9.307, 23.59], [5.382, 6.784, 20.092], [10.388, 5.826, 21.82], [7.712, 7.494, 22.416], [4.271, 5.059, 19.94], [4.352, 0.144, 15.634], [2.576, 7.741, 17.804], [6.757, 4.717, 24.606], [9.522, 2.264, 17.119], [0.477, 7.416, 22.886], [5.605, 9.758, 23.572], [8.139, 1.632, 18.655], [6.459, 8.404, 20.958], [7.519, 2.582, 22.672], [6.221, 6.055, 21.835], [8.824, 8.694, 16.396], [6.782, 2.588, 17.466], [2.097, 2.379, 22.507], [3.48, 7.601, 21.11], [2.849, 0.45, 22.334], [6.171, 7.786, 23.742], [5.834, 8.13, 16.438], [0.215, 3.738, 18.476], [3.869, 6.102, 15.514], [6.491, 0.171, 21.955], [4.731, 4.003, 22.609], [2.966, 8.36, 15.198], [3.619, 6.447, 24.134], [3.088, 4.086, 21.404], [1.402, 2.201, 17.767], [4.003, 9.087, 16.866], [8.654, 9.173, 23.033], [9.998, 0.707, 22.477], [1.912, 1.528, 15.305], [9.01, 2.303, 24.711], [9.274, 10.11, 20.226], [1.946, 5.542, 22.099], [4.566, 1.193, 23.158], [9.746, 9.03, 18.651], [4.697, 2.645, 14.935], [8.287, 0.831, 23.592], [0.804, 8.48, 19.954], [10.254, 9.192, 21.761], [8.412, 3.958, 23.807], [10.025, 5.108, 19.952], [1.663, 0.647, 20.553], [9.146, 7.368, 20.969], [2.569, 7.574, 22.89], [1.564, 9.506, 22.638], [2.726, 8.846, 19.632], [2.755, 1.622, 19.074], [8.37, 5.554, 19.118], [3.536, 7.163, 13.962], [7.892, 10.1, 18.274], [8.999, 4.61, 17.688], [0.391, 5.257, 13.756], [4.733, 8.418, 18.97], [5.479, 5.097, 17.406], [5.323, 1.353, 16.489], [1.915, 4.378, 15.184], [4.24, 2.287, 17.755], [9.162, 3.987, 13.36], [0.417, 1.128, 16.405], [6.989, 6.747, 18.954], [0.171, 6.711, 15.79], [9.828, 0.881, 14.935], [5.452, 7.417, 13.892], [2.739, 2.878, 14.576], [7.13, 9.52, 16.544], [7.114, 0.666, 15.817], [8.348, 3.657, 15.712], [7.183, 4.2, 19.705], [9.463, 7.062, 18.088]]}, "structure_after_r2SCAN": {"cell_angstrom": [10.5, 10.5, 30.0], "elements": "Si O O Si Si Si Si O O Si Si O Si O O O O O O Si O O Si O O O O Si O Si O Si O O O O O O Si O O O Si O Si O Si Si O Si O Si Si O O Si O O O O O O O Si O Si O O O O O O O O O O Hf O O O O O O Hf Hf O Hf Hf Hf Hf O Hf O O Hf Hf Hf O O O O O O Hf Hf O O O O O O O Hf O O Hf O O O O O Hf O Hf O O O O O O O Hf O Hf O Hf Hf O O O Hf O Hf Hf Ti Ti O O Hg O O Ti O O O Ti O O O O Ti Ti O Hg O O", "tags": "1110011111001010100011011001101010001010101110000111001010011011011101011112112112111111121112112111212211211121221112212111221212211211211122111111111111111111111111", "positions_angstrom": [[10.496, 10.272, 11.192], [3.992, 4.531, 10.565], [0.78, 8.809, 11.316], [3.596, 3.694, 6.628], [5.059, 10.08, 8.448], [9.282, 7.089, 16.602], [9.071, 4.332, 11.765], [7.438, 9.224, 14.185], [3.173, 10.174, 18.424], [1.768, 7.59, 11.717], [6.963, 6.134, 8.216], [6.933, 4.547, 8.506], [6.455, 8.543, 13.136], [4.485, 0.013, 5.238], [6.042, 5.702, 11.627], [4.47, 0.942, 7.752], [3.327, 0.308, 12.086], [0.477, 1.61, 7.895], [4.698, 9.013, 7.3], [1.615, 8.083, 7.087], [1.743, 6.266, 10.753], [10.256, 5.857, 9.316], [4.222, 6.594, 6.581], [1.016, 1.028, 11.301], [0.146, 4.213, 11.312], [10.227, 4.294, 7.237], [6.672, 10.283, 8.615], [4.15, 9.594, 11.477], [2.485, 2.708, 12.77], [5.058, 1.201, 6.235], [8.096, 3.442, 10.812], [3.952, 9.093, 5.837], [9.922, 10.382, 9.683], [4.401, 7.62, 5.3], [2.312, 8.982, 5.878], [0.42, 6.954, 7.015], [3.727, 5.609, 12.952], [8.428, 6.353, 7.513], [4.23, 3.211, 9.666], [5.656, 6.439, 7.324], [9.334, 10.47, 12.28], [4.059, 3.789, 8.176], [2.486, 1.597, 11.596], [3.212, 2.085, 10.222], [7.214, 3.233, 9.446], [4.502, 2.638, 5.784], [7.608, 0.792, 7.716], [0.862, 3.185, 7.712], [8.03, 2.126, 8.587], [7.259, 6.604, 11.12], [1.603, 7.124, 13.28], [0.877, 5.019, 10.119], [9.959, 5.845, 7.754], [2.048, 3.235, 6.612], [7.366, 7.942, 11.97], [10.395, 0.1, 8.149], [6.98, 6.998, 9.577], [1.39, 3.783, 9.139], [3.802, 5.15, 5.98], [4.41, 9.698, 9.878], [5.476, 9.579, 12.376], [8.996, 0.065, 7.287], [5.214, 3.445, 12.586], [4.71, 4.862, 11.967], [0.916, 9.347, 7.888], [5.971, 3.106, 13.964], [5.753, 2.653, 9.835], [3.327, 8.191, 11.797], [6.688, 1.162, 6.4], [8.651, 5.861, 11.435], [2.917, 7.122, 7.496], [7.155, 2.056, 13.675], [4.297, 9.923, 20.954], [1.84, 3.063, 20.241], [6.622, 4.466, 14.594], [7.051, -0.162, 24.948], [6.066, 6.188, 15.635], [1.826, 4.9, 18.001], [8.981, 5.614, 23.308], [4.276, 2.109, 20.775], [8.122, 6.252, 15.864], [10.245, 3.574, 22.567], [0.467, 10.176, 17.549], [5.794, 3.961, 18.65], [2.172, 6.16, 16.655], [5.753, 10.309, 17.896], [8.345, 0.475, 13.932], [6.171, 9.76, 20.09], [0.512, 1.916, 21.611], [5.579, 5.414, 23.818], [9.924, 2.099, 19.882], [5.877, 1.872, 22.018], [6.699, 1.262, 20.136], [3.892, 9.006, 23.776], [5.416, 6.612, 20.404], [10.601, 5.507, 22.029], [7.918, 7.192, 22.602], [4.488, 4.744, 20.114], [4.265, 0.217, 15.938], [2.776, 7.641, 17.895], [6.964, 4.416, 24.792], [9.705, 2.312, 17.267], [0.684, 7.115, 23.072], [5.811, 9.457, 23.758], [8.18, 1.842, 18.893], [6.793, 8.076, 21.003], [7.725, 2.281, 22.858], [6.394, 5.776, 22.02], [8.951, 8.683, 16.46], [6.92, 2.555, 17.427], [2.303, 2.077, 22.693], [3.588, 7.322, 21.251], [3.056, 0.149, 22.52], [6.377, 7.485, 23.928], [6.017, 8.125, 16.507], [0.482, 3.559, 18.607], [3.941, 6.125, 15.48], [6.697, -0.13, 22.141], [4.937, 3.701, 22.795], [3.123, 8.412, 15.261], [3.825, 6.146, 24.32], [3.279, 3.731, 21.648], [1.65, 2.066, 17.846], [4.173, 9.009, 17.015], [8.86, 8.872, 23.219], [10.204, 0.406, 22.663], [1.92, 1.596, 15.29], [9.216, 2.001, 24.897], [9.362, 9.737, 20.484], [2.152, 5.24, 22.286], [4.772, 0.892, 23.344], [9.917, 9.034, 18.791], [4.793, 2.611, 15.023], [8.493, 0.53, 23.779], [0.961, 8.313, 20.029], [10.459, 8.879, 21.946], [8.618, 3.657, 23.993], [10.274, 4.853, 20.113], [1.902, 0.393, 20.707], [9.344, 6.994, 21.149], [2.775, 7.273, 23.076], [1.77, 9.204, 22.824], [2.902, 8.691, 19.788], [2.978, 1.504, 19.236], [8.703, 5.443, 19.247], [3.558, 7.212, 14.005], [8.101, 10.139, 18.41], [9.343, 4.658, 17.782], [0.435, 5.3, 13.808], [4.949, 8.216, 19.125], [5.536, 5.047, 17.111], [5.38, 1.356, 16.677], [1.979, 4.399, 15.199], [4.48, 2.378, 18.054], [9.199, 4.109, 13.382], [0.509, 1.117, 16.502], [6.791, 5.81, 19.175], [0.284, 6.699, 16.117], [9.815, 0.864, 15.09], [5.548, 7.413, 13.9], [2.812, 2.896, 14.582], [7.284, 9.568, 16.773], [7.073, 0.56, 15.847], [8.424, 3.63, 15.831], [7.633, 3.623, 19.654], [9.227, 7.111, 18.294]]}, "run_times": ["melt and quench of 2 cells with the learned potential PET-MAD, 64 runs (166 atoms): 3,304 to 5,383 s each on 4 vCPUs (AMD EPYC, Intel Xeon).", "r²SCAN relaxation, 123 runs (166 atoms): 114 to 1,283 s each on 16 vCPUs (AMD EPYC, Intel Xeon).", "HSE06 single point, 4 runs (166 atoms): 434 to 530 s each on 16 vCPUs (AMD EPYC)."]}